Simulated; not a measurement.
{"formula": "MnCoGe", "space_group": "Pnma", "property": "pair of antisites", "of": {"defect": "Co and Mn on each other's sites", "charge": 0}, "method": {"name": "r²SCAN supercell, relaxed in a fixed cell", "program": "dft", "known_error": "It wasn't checked against measurement; in seven tests a larger cell changed it by up to 0.34 eV, and may change it by more where the two atoms aren't neighbours or leave their sites."}, "notes": ["Those differ slightly, which adds to the error of any difference between the runs, and can by itself fail a check.", "Two nearby atoms of unlike elements, from among Co, Ge and Mn, were exchanged in a ferromagnetic supercell of 72 atoms that repeats every 9.8 Å, and all atoms were relaxed in the fixed cell.", "The remaining notes are on the crystal's structure and ground state.", "A real form can lie above another if it is made at high pressure or temperature. DFT can also misrank two forms, as r²SCAN puts rutile above anatase, and hcp Co above bcc.", "r²SCAN puts the magnetic metals Cr, Fe and Co too low in energy beside many of their compounds, so one that has been made can seem unstable, most of all where that element is among its competing phases.", "r²SCAN can give a metal moments that are too large, or that the real one lacks, and can choose the wrong order.", "r²SCAN's large moments on Mn made several metals' volumes over 5% too large in our tests."], "values": {"energy_to_exchange_two_nearby_atoms_eV": 1.37}, "structure": {"cell": {"a": 5.903, "b": 3.828, "c": 6.89}, "sites": [["Mn", "4c", 0.0147, 0.25, 0.194], ["Co", "4c", 0.161, 0.25, 0.558], ["Ge", "4c", 0.2707, 0.25, 0.882]], "relaxed_in": "r²SCAN", "starting_structure": "a calculated one from the Materials Project"}, "ground_state": {"method": "r²SCAN", "program": "dft", "energy_above_hull_meV_per_atom": 21, "magnetic_order": "ferromagnetic"}, "notes_on_the_results": {"notes": ["The cheapest pair is Co–Mn (2.72 Å), whose exchange takes 1.37 eV.", "The mean distance to the atoms that were nearest to each site goes from 2.32 to 2.40 Å with Mn on Co's site (4 Ge) and from 2.70 to 2.68 Å with Co on Mn's site (1 Mn, 5 Co and 5 Ge, which end at 2.47 to 2.89 Å).", "The exchanged atoms' moments: Mn +2.8 μB, against +3.5 on its own site; Co +1.5 μB, against +0.7 on its own site. Each is counted in a sphere whose size follows the atom's shortest bond, so part of a change can come from that. It changes the crystal's net moment by +0.16 μB.", "A learned potential (PET-OMat) gave DFT its first guesses, and found no other low minimum by pushing the atoms around this pair, leaving aside any in which it goes back. Also relaxed: Co–Mn (2.86 Å), 0.20 eV higher; Co–Mn (2.65 Å), 0.22 eV higher; Co–Mn (2.77 Å), 0.22 eV higher. That comparison is only on the relaxation's coarser k-points. Further pairs were relaxed only with that potential, which puts Co–Ge (2.32 Å), Ge–Mn (2.63 Å), Co–Ge (2.30 Å) and 2 more higher, though it can misrank them.", "The remaining notes are on the crystal's structure and ground state.", "The crystal lies 21 meV per atom above another structure of this formula, one built by analogy with a form of MnRhGe, in space group Ima2."]}, "run_times": {"this_property": ["The learned potential PET-OMat, relaxations of a supercell with an antisite pair (72 atoms, 9 defect positions): 45 s on 16 vCPUs (AMD EPYC).", "r²SCAN relaxation in a fixed cell, 5 runs (72 atoms, 18 k-points, spin-polarised): from 5.2 min (5 steps) to 16 min (10 steps) on 16 vCPUs, summing to 44 min.", "r²SCAN single point, 3 runs (72 atoms, 18 k-points, spin-polarised): 2.8 to 7.0 min each on 16 vCPUs, summing to 13 min.", "r²SCAN single point, 2 runs (72 atoms, spin-polarised): 7 s (18 k-points) and 24 s (160 k-points) on one H100 GPU.", "r²SCAN single point, 2 runs (12 atoms, spin-polarised): 72 s (108 k-points) and 2.5 min (960 k-points) on 4 vCPUs (Intel Xeon 6975P-C).", "r²SCAN single point, with its SCF unconverged, 2 runs (72 atoms, 18 k-points, spin-polarised): 34 to 74 min each on 16 vCPUs.", "r²SCAN single point (72 atoms, 18 k-points, spin-polarised): 21 min on 32 vCPUs (AMD EPYC).", "r²SCAN single point, 2 runs (72 atoms, 18 k-points, spin-polarised): 3.5 to 3.9 min each on one H100 GPU.", "r²SCAN single point (72 atoms, 18 k-points, spin-polarised): 36 min on 16 vCPUs (Intel Xeon).", "Together these used 65 vCPU-hours and 7.9 min of an H100.", "Its runs, timed or not, include those on the perfect crystal."]}}